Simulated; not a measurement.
{"formula": "NiMnTe", "space_group": "F-43m", "property": "plasma frequency and Fermi velocity", "method": {"name": "r²SCAN", "program": "The DFT code and BoltzTraP2 26.3.1", "known_error": "In our tests on 28 metals, its plasma frequencies missed the measured ones by 13% in the median and were mostly too high, most of all in the magnets Fe and FeSn, at 1.7 and 2.6 times the measured."}, "notes": ["BoltzTraP2 interpolated the bands from 816 irreducible k-points. The sums over the Fermi surface are at 300 K, without spin–orbit coupling. The plasma frequency is Drude's, unscreened. All electrons are taken to have one mean free path λ, which isn't calculated. Correlations that make electrons heavier are left out.", "These are the figures of the magnetic order that is given, and can change much with that order.", "The remaining notes are on the crystal's structure and ground state.", "r²SCAN can give a metal moments that are too large, or that the real one lacks, and can choose the wrong order.", "r²SCAN's large moments on Mn made several metals' volumes over 5% too large in our tests."], "caution": "Some of these results are doubtful; see the notes after them.", "structure": {"cell": {"a": 5.99}, "sites": [["Ni", "4a", 0, 0, 0], ["Mn", "4c", 0.25, 0.25, 0.25], ["Te", "4d", 0.75, 0.75, 0.75]], "relaxed_in": "r²SCAN", "starting_structure": "a calculated one from the Alexandria database"}, "values": {"plasma_frequency_eV": 0.35, "rms_fermi_velocity_1e5_m_per_s": 2.14, "resistivity_times_mean_free_path_1e-16_ohm_m2": 988, "spin_polarisation_of_current_percent": 97}, "ground_state": {"method": "r²SCAN", "program": "dft", "energy_above_hull_meV_per_atom": 80, "magnetic_order": "ferromagnetic", "kind_of_order_is_decided_in_this_method": false}, "notes_on_the_results": {"notes": ["The mean plasma frequency is 0.35 eV for the majority spin and 0.04 eV for the minority spin, which add in squares. In these sums the two spins have 0.02 and 0.00 states per eV and atom. With one relaxation time, the current's spin polarisation is 97%, in favour of the majority spin.", "In this method it has few carriers, whose number rests on a slight overlap of the bands, so these figures are only rough.", "The remaining notes are on the crystal's structure and ground state.", "The magnetic order is undecided, since the lowest states are too close to rank with confidence.", "The ground state's bands, in r²SCAN, touch or overlap only slightly, and that functional can close a real gap."]}, "run_times": {"this_property": ["r²SCAN single point with band energies, 6 runs (3 atoms, 16×16×16 k-mesh, spin-polarised): from 28 s (bands at 56 k-points) to 60 s (bands at 320 k-points) on 4 vCPUs (Intel Xeon), summing to 4.2 min.", "r²SCAN single point with band energies (3 atoms, 16×16×16 k-mesh, bands at 816 k-points, spin-polarised): 14 s on 16 vCPUs (AMD EPYC).", "BoltzTraP2, band interpolation and Boltzmann transport, 4 runs (3 atoms, 5 bands): from 5 s (56 irreducible k-points) to 16 s (816 irreducible k-points) on 4 vCPUs (AMD EPYC), summing to 33 s.", "Together these used 23 vCPU-minutes."]}}